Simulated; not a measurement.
{"series": "Core levels of the products of the adsorption of TaCl5 on metals with adsorbed O", "what_changes": "the metal, with its usual cover of O", "about": "These values are gathered from the members' own records, and the series may have further members that aren't given here. A pair of members is compared in the methods that have both. The methods disagree on it if two put it in opposite orders, each by more than any stated margin, and it's otherwise too close to tell if one is within that margin. Signs are counted likewise. A percentage is null where the mean size is within the margin. Agreement between methods doesn't show that they're right.", "quantities": [{"quantity": "Ta 4f7/2 binding energy from the Fermi level, in eV", "methods_and_checks": ["Plane-wave PAW DFT in VASP 6.6.1, as the difference of total energies with and without a core hole, corrected on a surface for the hole's periodic images. Each functional takes the same structure, which r²SCAN+rVV10 in our DFT code relaxed, mostly from a learned potential's proposal. Each element's binding energies are tied to one measured line, so the functionals' agreement on their size shows little, and it's their changes between members that test them. The runs have a frozen core, and on our test molecules r²SCAN's 2p shifts of Al, Si, P and S were on average 6 to 7% larger than all-electron PySCF's, by up to 0.6 eV, and some metals' were off by as large a share or more. A small shift whose initial- and final-state parts nearly cancel can be off by a larger one. A member with unlike atoms of an element gives the sort that its note names. Unless the quantity names an element, that atom can be of another element from one member to the next, as the one that binds comes first. Outside metals each face has its own zero, its vacuum level, so a change of binding energy between faces includes that of their potentials, and spectra wouldn't show it as it stands. Members can differ in their site and coverage, and their own records have the known errors."], "members": [{"member": "Mo(110), with half a layer of O in threefold hollows (2×1)", "note": "4f7/2 of Ta in Cl4Ta, bonded to 4 Cl, and to 2 O of the surface; its sort is unchecked against measurements", "r²SCAN": 25.2, "RPBE": 24.93, "PBEsol": 24.84}, {"member": "Ir(111), with a quarter layer of O in fcc hollows (2×2)", "note": "4f7/2 of Ta in Cl4Ta, bonded to 4 Cl, and to O and 2 Ir of the surface; its sort is unchecked against measurements", "r²SCAN": 24.39, "RPBE": 24.13, "PBEsol": 24.05}], "agreement": {"margin": 0.1, "all methods": {"on_each_member's_sign": {"agree": 2, "disagree": 0}, "on_each_pair's_order": {"agree": 1, "disagree": 0}}, "RPBE against r²SCAN": {"on_each_member's_sign": {"agree": 2, "disagree": 0}, "on_each_pair's_order": {"agree": 1, "disagree": 0}, "mean_difference": -0.265, "mean_absolute_difference_as_percent_of_the_mean_size": 1.1, "mean_absolute_difference_in_changes_between_members_as_percent_of_their_mean_size": 1.2}, "PBEsol against r²SCAN": {"on_each_member's_sign": {"agree": 2, "disagree": 0}, "on_each_pair's_order": {"agree": 1, "disagree": 0}, "mean_difference": -0.35, "mean_absolute_difference_as_percent_of_the_mean_size": 1.4, "mean_absolute_difference_in_changes_between_members_as_percent_of_their_mean_size": 2.5}}}, {"quantity": "shift from free TaCl5's Ta bonded to 5 Cl, in eV", "methods_and_checks": ["Plane-wave PAW DFT in VASP 6.6.1, as the difference of total energies with and without a core hole, corrected on a surface for the hole's periodic images. Each functional takes the same structure, which r²SCAN+rVV10 in our DFT code relaxed, mostly from a learned potential's proposal. Each element's binding energies are tied to one measured line, so the functionals' agreement on their size shows little, and it's their changes between members that test them. The runs have a frozen core, and on our test molecules r²SCAN's 2p shifts of Al, Si, P and S were on average 6 to 7% larger than all-electron PySCF's, by up to 0.6 eV, and some metals' were off by as large a share or more. A small shift whose initial- and final-state parts nearly cancel can be off by a larger one. A member with unlike atoms of an element gives the sort that its note names. Unless the quantity names an element, that atom can be of another element from one member to the next, as the one that binds comes first. Outside metals each face has its own zero, its vacuum level, so a change of binding energy between faces includes that of their potentials, and spectra wouldn't show it as it stands. Members can differ in their site and coverage, and their own records have the known errors."], "members": [{"member": "Mo(110), with half a layer of O in threefold hollows (2×1)", "note": "4f7/2 of Ta in Cl4Ta, bonded to 4 Cl, and to 2 O of the surface; counted from free TaCl5's Ta bonded to 5 Cl; its sort is unchecked against measurements", "r²SCAN": -3.55, "RPBE": -3.47, "PBEsol": -3.25}, {"member": "Ir(111), with a quarter layer of O in fcc hollows (2×2)", "note": "4f7/2 of Ta in Cl4Ta, bonded to 4 Cl, and to O and 2 Ir of the surface; counted from free TaCl5's Ta bonded to 5 Cl; its sort is unchecked against measurements", "r²SCAN": -3.75, "RPBE": -3.7, "PBEsol": -3.47}], "agreement": {"margin": 0.1, "all methods": {"on_each_member's_sign": {"agree": 2, "disagree": 0}, "on_each_pair's_order": {"agree": 1, "disagree": 0}}, "RPBE against r²SCAN": {"on_each_member's_sign": {"agree": 2, "disagree": 0}, "on_each_pair's_order": {"agree": 1, "disagree": 0}, "mean_difference": 0.065, "mean_absolute_difference_as_percent_of_the_mean_size": 1.8, "mean_absolute_difference_in_changes_between_members_as_percent_of_their_mean_size": 15.0}, "PBEsol against r²SCAN": {"on_each_member's_sign": {"agree": 2, "disagree": 0}, "on_each_pair's_order": {"agree": 1, "disagree": 0}, "mean_difference": 0.29, "mean_absolute_difference_as_percent_of_the_mean_size": 7.9, "mean_absolute_difference_in_changes_between_members_as_percent_of_their_mean_size": 10.0}}}, {"quantity": "Cl 2p3/2 binding energy from the Fermi level, in eV", "methods_and_checks": ["Plane-wave PAW DFT in VASP 6.6.1, as the difference of total energies with and without a core hole, corrected on a surface for the hole's periodic images. Each functional takes the same structure, which r²SCAN+rVV10 in our DFT code relaxed, mostly from a learned potential's proposal. Each element's binding energies are tied to one measured line, so the functionals' agreement on their size shows little, and it's their changes between members that test them. The runs have a frozen core, and on our test molecules r²SCAN's 2p shifts of Al, Si, P and S were on average 6 to 7% larger than all-electron PySCF's, by up to 0.6 eV, and some metals' were off by as large a share or more. A small shift whose initial- and final-state parts nearly cancel can be off by a larger one. A member with unlike atoms of an element gives the sort that its note names. Unless the quantity names an element, that atom can be of another element from one member to the next, as the one that binds comes first. Outside metals each face has its own zero, its vacuum level, so a change of binding energy between faces includes that of their potentials, and spectra wouldn't show it as it stands. Members can differ in their site and coverage, and their own records have the known errors."], "members": [{"member": "Mo(110), with half a layer of O in threefold hollows (2×1)", "note": "2p3/2 of Cl, bonded to 3 Mo of the surface; its sort is unchecked against measurements", "r²SCAN": 198.88, "RPBE": 198.94, "PBEsol": 199.01}, {"member": "Ir(111), with a quarter layer of O in fcc hollows (2×2)", "note": "2p3/2 of Cl, bonded to Ir of the surface; its sort is unchecked against measurements", "r²SCAN": 196.77, "RPBE": 196.93, "PBEsol": 196.97}], "agreement": {"margin": 0.1, "all methods": {"on_each_member's_sign": {"agree": 2, "disagree": 0}, "on_each_pair's_order": {"agree": 1, "disagree": 0}}, "RPBE against r²SCAN": {"on_each_member's_sign": {"agree": 2, "disagree": 0}, "on_each_pair's_order": {"agree": 1, "disagree": 0}, "mean_difference": 0.11, "mean_absolute_difference_as_percent_of_the_mean_size": 0.1, "mean_absolute_difference_in_changes_between_members_as_percent_of_their_mean_size": 4.7}, "PBEsol against r²SCAN": {"on_each_member's_sign": {"agree": 2, "disagree": 0}, "on_each_pair's_order": {"agree": 1, "disagree": 0}, "mean_difference": 0.165, "mean_absolute_difference_as_percent_of_the_mean_size": 0.1, "mean_absolute_difference_in_changes_between_members_as_percent_of_their_mean_size": 3.3}}}, {"quantity": "shift from free TaCl5's Cl bonded to Ta, in eV", "methods_and_checks": ["Plane-wave PAW DFT in VASP 6.6.1, as the difference of total energies with and without a core hole, corrected on a surface for the hole's periodic images. Each functional takes the same structure, which r²SCAN+rVV10 in our DFT code relaxed, mostly from a learned potential's proposal. Each element's binding energies are tied to one measured line, so the functionals' agreement on their size shows little, and it's their changes between members that test them. The runs have a frozen core, and on our test molecules r²SCAN's 2p shifts of Al, Si, P and S were on average 6 to 7% larger than all-electron PySCF's, by up to 0.6 eV, and some metals' were off by as large a share or more. A small shift whose initial- and final-state parts nearly cancel can be off by a larger one. A member with unlike atoms of an element gives the sort that its note names. Unless the quantity names an element, that atom can be of another element from one member to the next, as the one that binds comes first. Outside metals each face has its own zero, its vacuum level, so a change of binding energy between faces includes that of their potentials, and spectra wouldn't show it as it stands. Members can differ in their site and coverage, and their own records have the known errors."], "members": [{"member": "Mo(110), with half a layer of O in threefold hollows (2×1)", "note": "2p3/2 of Cl, bonded to 3 Mo of the surface; counted from free TaCl5's Cl bonded to Ta (the mean of 5 such atoms, at 205.97 eV in r²SCAN, which lie from 205.54 to 206.26); its sort is unchecked against measurements", "r²SCAN": -1.99, "RPBE": -2.01, "PBEsol": -1.8}, {"member": "Ir(111), with a quarter layer of O in fcc hollows (2×2)", "note": "2p3/2 of Cl, bonded to Ir of the surface; counted from free TaCl5's Cl bonded to Ta (the mean of 5 such atoms, at 205.97 eV in r²SCAN, which lie from 205.54 to 206.26); its sort is unchecked against measurements", "r²SCAN": -3.49, "RPBE": -3.46, "PBEsol": -3.26}], "agreement": {"margin": 0.1, "all methods": {"on_each_member's_sign": {"agree": 2, "disagree": 0}, "on_each_pair's_order": {"agree": 1, "disagree": 0}}, "RPBE against r²SCAN": {"on_each_member's_sign": {"agree": 2, "disagree": 0}, "on_each_pair's_order": {"agree": 1, "disagree": 0}, "mean_difference": 0.005, "mean_absolute_difference_as_percent_of_the_mean_size": 0.9, "mean_absolute_difference_in_changes_between_members_as_percent_of_their_mean_size": 3.3}, "PBEsol against r²SCAN": {"on_each_member's_sign": {"agree": 2, "disagree": 0}, "on_each_pair's_order": {"agree": 1, "disagree": 0}, "mean_difference": 0.21, "mean_absolute_difference_as_percent_of_the_mean_size": 7.7, "mean_absolute_difference_in_changes_between_members_as_percent_of_their_mean_size": 2.7}}}, {"quantity": "shift from the substrate's own line, of a surface atom that the species has changed, in eV", "methods_and_checks": ["Plane-wave PAW DFT in VASP 6.6.1, as the difference of total energies with and without a core hole, corrected on a surface for the hole's periodic images. Each functional takes the same structure, which r²SCAN+rVV10 in our DFT code relaxed, mostly from a learned potential's proposal. Each element's binding energies are tied to one measured line, so the functionals' agreement on their size shows little, and it's their changes between members that test them. The runs have a frozen core, and on our test molecules r²SCAN's 2p shifts of Al, Si, P and S were on average 6 to 7% larger than all-electron PySCF's, by up to 0.6 eV, and some metals' were off by as large a share or more. A small shift whose initial- and final-state parts nearly cancel can be off by a larger one. A member with unlike atoms of an element gives the sort that its note names. Unless the quantity names an element, that atom can be of another element from one member to the next, as the one that binds comes first. Outside metals each face has its own zero, its vacuum level, so a change of binding energy between faces includes that of their potentials, and spectra wouldn't show it as it stands. Members can differ in their site and coverage, and their own records have the known errors."], "members": [{"member": "Mo(110), with half a layer of O in threefold hollows (2×1)", "note": "3d5/2 of surface Mo bonded to O and 10 Mo, and to Cl of the species; its sort is unchecked against measurements", "r²SCAN": 0.19, "RPBE": 0.15, "PBEsol": 0.15}, {"member": "Ir(111), with a quarter layer of O in fcc hollows (2×2)", "note": "4f7/2 of surface Ir bonded to 9 Ir, and to Cl of the species; its sort is unchecked against measurements", "r²SCAN": -0.29, "RPBE": -0.28, "PBEsol": -0.27}], "agreement": {"margin": 0.1, "all methods": {"on_each_member's_sign": {"agree": 2, "disagree": 0}, "on_each_pair's_order": {"agree": 1, "disagree": 0}}, "RPBE against r²SCAN": {"on_each_member's_sign": {"agree": 2, "disagree": 0}, "on_each_pair's_order": {"agree": 1, "disagree": 0}, "mean_difference": -0.015, "mean_absolute_difference_as_percent_of_the_mean_size": 10.4, "mean_absolute_difference_in_changes_between_members_as_percent_of_their_mean_size": 10.4}, "PBEsol against r²SCAN": {"on_each_member's_sign": {"agree": 2, "disagree": 0}, "on_each_pair's_order": {"agree": 1, "disagree": 0}, "mean_difference": -0.01, "mean_absolute_difference_as_percent_of_the_mean_size": 12.5, "mean_absolute_difference_in_changes_between_members_as_percent_of_their_mean_size": 12.5}}}]}